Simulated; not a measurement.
{"formula": "CaSnSiS4", "space_group": "P2_1/m", "property": "Mössbauer parameters", "of": {"nucleus": "119Sn"}, "method": {"name": "r²SCAN+rVV10", "program": "dft", "known_error": "In our tests its isomer shifts missed 27 measured ones by 0.12 mm/s on average, and its splittings were typically a quarter off, and too large for tin(II)."}, "notes": ["The parameters are for atoms at rest. Velocities are for the γ ray of 23.87 keV. The splitting has the sign of eQVzz, for the excited level's tabulated quadrupole moment Q of −132 mb (Stone, IAEA, INDC(NDS)-0833, 2021).", "The isomer shift is against CaSnO₃ or SnO₂, from the density at the nucleus by a straight line that is fitted to the measured shifts of 27 sites. How well it ranks similar crystals hasn't been tested.", "Spin–orbit coupling is left out, which can move the gradients at and beside Sn. In our tests it moved some heavy elements' by next to nothing, and Bi's in Bi₂Se₃ by over half.", "The remaining notes are on the crystal's structure and ground state.", "The gap in r²SCAN+rVV10 is typically 20 to 30% too narrow, by our tests."], "structure": {"cell": {"a": 6.584, "b": 6.489, "c": 7.875, "beta": 107.93}, "sites": [["Ca", "2e", 0.2401, 0.25, 0.068], ["Sn", "2e", 0.2404, 0.25, 0.5967], ["Si", "2e", 0.7642, 0.25, 0.1938], ["S", "2e", 0.5883, 0.25, 0.3727], ["S", "2e", 0.589, 0.25, 0.9178], ["S", "4f", 0.0176, 0.0027, 0.7567]], "relaxed_in": "r²SCAN+rVV10", "starting_structure": "a calculated one from the Alexandria database"}, "values": {"sites": {"Sn": {"isomer_shift_mm_per_s": 3.92, "quadrupole_splitting_mm_per_s": 0.9, "Vzz_1e21_V_per_m2": -9.95, "asymmetry": 0.75, "Vzz_axis": "at 37° to its shortest bond (to S)"}}}, "ground_state": {"method": "r²SCAN+rVV10", "program": "dft", "energy_above_hull_meV_per_atom": 55, "magnetic_order": "none"}, "notes_on_the_results": {"notes": ["By Löwdin's projections, Sn's valence shell holds 1.90 s and 1.47 p electrons, of which the p orbital along the axis of Vzz holds 0.55 electrons, and the two across it 0.46 each on average. These counts move charge from anions to cations, so they compare only between sites with like neighbours, and to about 0.03 electron. In our tests an imbalance of under 0.2 electron followed the gradient poorly. In a few test crystals an s electron was worth about +3.6 mm/s of shift, and a p electron −0.4."]}, "run_times": {"this_property": ["r²SCAN+rVV10 single point with electric field gradients (14 atoms, 120 k-points): 11 s on 16 vCPUs (AMD EPYC).", "r²SCAN+rVV10 single point (14 atoms, 120 k-points): 9 s on 16 vCPUs (AMD EPYC).", "Together these used 5.3 vCPU-minutes."]}}